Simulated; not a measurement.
{"formula": "C16H12ClNO2S", "space_group": "Cc", "property": "relaxed structure and formation energy", "method": {"name": "r²SCAN+rVV10", "program": "dft", "known_error": "On molecular and organic crystals with hydrogen in our tests, none with a Hubbard U, it put 14 formation energies 0.1 eV per atom below their measured enthalpies, and made volumes 5% too small, on average. Its competing phases and elements may have used any of our builds. Put on one zero, their energies agreed within 0.13 meV per atom in nine of ten, but about one magnetic run in fifty ended in another state."}, "notes": ["The hull is built from a list of measured and predicted phases of these elements, in the same method. Most of those were relaxed by a learned potential and then loosely by DFT, which in a few left the potential's cell as it was.", "The formation energy leaves out zero-point energy, which matters with so much hydrogen, and in our tests those of compounds rich in N–H bonds lay 0.06 to 0.19 eV per atom below their measured enthalpies.", "The cohesive energy is relative to free atoms, and not to free molecules.", "An organic compound can lie far above the hull and still keep, since its bonds change only over high barriers.", "The groups are judged by their atoms' distances, and leave out bonds to metals.", "A label such as C1 counts that element's sites, in the structure's order.", "The formation energy is relative to graphite, H₂ molecules, O₂ molecules, N₂ molecules, orthorhombic S₈ and Cl₂ molecules.", "Our list of phases has no other structure of this formula, so none was compared."], "caution": "Some of these results are doubtful; see the notes after them.", "values": {"formation_energy_eV_per_atom": -0.103, "energy_above_hull_meV_per_atom": 259, "cohesive_energy_eV_per_atom": 5.14, "band_gap_eV": 1.42, "gap_is_direct": false, "least_direct_gap_eV": 1.54, "density_g_per_cm3": 1.54, "volume_Å3_per_atom": 10.4, "magnetic_order": "none", "covalent_groups_of_non_metals_per_formula_unit": {"C16H12ClNO2S": 1}, "dimensions_of_bonding": 0, "is_polar": true, "nearest_neighbours_Å": {"H–N": 1.02, "C–H": 1.08, "C–O": 1.22, "C–N": 1.33, "C–C": 1.37, "C–S": 1.72, "C–Cl": 1.73}, "neighbours": {"C1, C11, C12, C14, C15 and C16": "1 H at 1.08 to 1.09 Å and 2 C at 1.37 to 1.42 Å (C–C–C 113 to 120°)", "C2 and C3": "3 C at 1.39 to 1.49 Å", "C4 and C5": "1 O at 1.22 to 1.23 Å and 2 C at 1.44 to 1.52 Å", "C6": "1 N at 1.33 Å and 2 C at 1.38 and 1.52 Å", "C7": "2 C at 1.38 and 1.44 Å (123° apart) and 1 Cl at 1.73 Å", "C8": "2 H at 1.09 Å (109° apart), 1 N at 1.45 Å and 1 C at 1.54 Å (N–C–C 113°)", "C9": "2 H at 1.09 Å (108° apart) and 2 C at 1.49 and 1.54 Å (C–C–C 113°)", "C10": "2 C at 1.37 and 1.49 Å (128° apart) and 1 S at 1.72 Å", "C13": "1 H at 1.08 Å, 1 C at 1.37 Å and 1 S at 1.72 Å (C–C–S 111°)", "H1, H3, H4, H5, H6, H7, H8, H9, H10, H11 and H12": "1 C at 1.08 to 1.09 Å", "H2": "1 N at 1.02 Å, facing 1 O at 1.94 Å (N–H···O 132°)", "O1 and O2": "1 C at 1.22 to 1.23 Å", "N": "1 H at 1.02 Å and 2 C at 1.33 and 1.45 Å (C–N–C 132°)", "S": "2 C at 1.72 Å (93° apart)", "Cl": "1 C at 1.73 Å"}, "lowest_mixture_of_other_formulas": [{"formula": "C", "share_of_atoms": 0.455}, {"formula": "H2O", "space_group": "R-3", "share_of_atoms": 0.182, "formation_energy_eV_per_atom": -1.067, "structure_is_from": "the Materials Project"}, {"formula": "NH4Cl", "space_group": "P-43m", "share_of_atoms": 0.182, "formation_energy_eV_per_atom": -0.706, "structure_is_from": "the Materials Project"}, {"formula": "CH4", "space_group": "I-43m", "share_of_atoms": 0.151, "formation_energy_eV_per_atom": -0.258, "structure_is_from": "the Materials Project"}, {"formula": "S", "share_of_atoms": 0.03}], "energy_above_that_mixture_meV_per_atom": 259}, "structure": {"cell": {"a": 23.927, "b": 4.102, "c": 13.991, "beta": 89.79}, "sites": [["C", "4a", 0, 0.0142, 0], ["C", "4a", 0.005, 0.2313, 0.6564], ["C", "4a", 0.0295, 0.1648, 0.5676], ["C", "4a", 0.0352, 0.425, 0.7273], ["C", "4a", 0.0866, 0.2821, 0.5441], ["C", "4a", 0.0927, 0.4434, 0.2017], ["C", "4a", 0.1156, 0.4758, 0.6141], ["C", "4a", 0.1661, 0.0946, 0.2833], ["C", "4a", 0.2124, 0.3217, 0.3201], ["C", "4a", 0.2643, 0.144, 0.3462], ["C", "4a", 0.2801, 0.0375, 0.4349], ["C", "4a", 0.3327, 0.1205, 0.9353], ["C", "4a", 0.357, 0.133, 0.8466], ["C", "4a", 0.4221, 0.4409, 0.6095], ["C", "4a", 0.4465, 0.3744, 0.5209], ["C", "4a", 0.4513, 0.3811, 0.1772], ["H", "4a", 0.0193, 0.0671, 0.9316], ["H", "4a", 0.0893, 0.2647, 0.3328], ["H", "4a", 0.1585, 0.0932, 0.8368], ["H", "4a", 0.1786, -0.0214, 0.2166], ["H", "4a", 0.1967, 0.4437, 0.3841], ["H", "4a", 0.2213, 0.4936, 0.7661], ["H", "4a", 0.2546, 0.0791, 0.4978], ["H", "4a", 0.3522, 0.2198, 0.9986], ["H", "4a", 0.3801, 0.355, 0.6252], ["H", "4a", 0.3971, 0.2331, 0.8266], ["H", "4a", 0.4237, 0.2352, 0.468], ["H", "4a", 0.4331, 0.3237, 0.2463], ["O", "4a", 0.0158, 0.4878, 0.8062], ["O", "4a", 0.108, 0.2126, 0.4664], ["N", "4a", 0.113, 0.2601, 0.2719], ["S", "4a", 0.3149, 0.0468, 0.2627], ["Cl", "4a", 0.182, 0.402, 0.0793]], "relaxed_in": "r²SCAN+rVV10", "before_relaxation": {"source": "a measured one from the Crystallography Open Database", "space_group": "Cc", "cell": {"a": 23.644, "b": 4.279, "c": 14.273, "beta": 90.61}, "sites": [["C", "4a", 0, 0.0115, 0], ["C", "4a", 0.0045, 0.2182, 0.654], ["C", "4a", 0.0288, 0.1657, 0.5672], ["C", "4a", 0.0341, 0.405, 0.7249], ["C", "4a", 0.0851, 0.2988, 0.5445], ["C", "4a", 0.0913, 0.4539, 0.2012], ["C", "4a", 0.1139, 0.4817, 0.6152], ["C", "4a", 0.1648, 0.1194, 0.2851], ["C", "4a", 0.2121, 0.3352, 0.3193], ["C", "4a", 0.2643, 0.1555, 0.3468], ["C", "4a", 0.2786, 0.0414, 0.4384], ["C", "4a", 0.331, 0.1175, 0.9344], ["C", "4a", 0.3546, 0.1284, 0.8503], ["C", "4a", 0.423, 0.4187, 0.6066], ["C", "4a", 0.4478, 0.3644, 0.5199], ["C", "4a", 0.4512, 0.4081, 0.1739], ["H", "4a", 0.0192, 0.065, 0.949], ["H", "4a", 0.0912, 0.309, 0.318], ["H", "4a", 0.1616, 0.018, 0.826], ["H", "4a", 0.1751, 0.007, 0.226], ["H", "4a", 0.2022, 0.474, 0.394], ["H", "4a", 0.2221, 0.482, 0.775], ["H", "4a", 0.2569, 0.0674, 0.4918], ["H", "4a", 0.3478, 0.2079, 0.9869], ["H", "4a", 0.3862, 0.342, 0.619], ["H", "4a", 0.3888, 0.2264, 0.8381], ["H", "4a", 0.4272, 0.261, 0.476], ["H", "4a", 0.4302, 0.347, 0.224], ["O", "4a", 0.0148, 0.4548, 0.802], ["O", "4a", 0.1061, 0.2523, 0.4673], ["N", "4a", 0.1113, 0.2807, 0.2722], ["S", "4a", 0.3147, 0.0573, 0.2677], ["Cl", "4a", 0.1796, 0.3813, 0.0811]]}}, "measured": ["Measured at an unlisted temperature: a = 23.644 Å, b = 4.279 Å, c = 14.273 Å and β = 90.61° (Parthiban et al., RSC Adv., 2016; COD 7226612). The relaxed volume is 4.9% smaller. In the measured cell, the relaxed fractional coordinates put every atom but H within 0.18 Å of its measured place, and every H within 0.37 Å. A measured place of H is often rough, above all where it was found with X-rays, which hardly see H and put it too near the atom that it is bonded to."], "notes_on_the_results": {"notes": ["DFT reaches this structure both by itself and after a learned potential has taken the relaxation's first steps. No distortion of lower symmetry was looked for, except any that an order of spins or orbitals brings, so the crystal may be unstable against one.", "The strongest bonds, judged by their lengths, form separate C₁₆H₁₂O₂NSCl groups, and the shortest contact between those is H–O at 1.94 Å. Between atoms other than H it is O–N at 2.73 Å.", "No moments survive from a start with parallel spins.", "The band gap is indirect, from the zone-boundary point k = (0.5, 0.5, 0) to the zone-boundary point k = (1, 0, 0). The least direct gap lies at a point near k = (0, 0.4, 0). Here k is in the reciprocal axes of the conventional cell.", "In our tests on crystals of molecules, so narrow a gap in r²SCAN+rVV10 was typically 25 to 40% narrower than HSE06's, which may itself be too narrow."]}, "run_times": {"relaxation_and_ground_state": ["The learned potential PET-MAD, first guess at the structure, which DFT may not use (66 atoms): 47 s on 4 vCPUs (Intel Xeon).", "r²SCAN+rVV10 single point, 2 runs (66 atoms, spin-polarised): 44 s (25 k-points) and 51 s (20 k-points) on 16 vCPUs (Intel Xeon).", "r²SCAN+rVV10 relaxation, 4 runs (66 atoms): from 26 s (81 k-points, 2 steps) to 81 s (25 k-points, 14 steps) on 16 vCPUs, summing to 3.4 min.", "r²SCAN+rVV10 single point with band energies, 2 runs (66 atoms, 20 k-points): 16 s (bands at 31 k-points) and 34 s (bands at 27 k-points) on 16 vCPUs.", "Together these used 96 vCPU-minutes."]}}